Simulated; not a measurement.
{"formula": "Ba2Pd4PtSb3", "space_group": "P-4m2", "property": "Bader charges", "method": {"name": "r²SCAN, with Bader's analysis of the density", "program": "our DFT code", "known_error": "In our tests on over 100 crystals, our DFT code's and VASP's mean charges of an element differed by 0.01 e in the median, and by about 0.3 e at most, in perchlorates, where our DFT code's match a calculation with all the electrons."}, "notes": ["Sites are numbered by element in the order of the structure's list, and are given only where an element's atoms differ by 0.05 e or more.", "A Bader charge is not an oxidation state: in a salt it's usually smaller, and in an alloy it also counts how the atoms share the space.", "Our own script averages the atoms' charges, and gives any maximum of the density on a bond between two like atoms of a non-metal or metalloid to those atoms.", "Electrons between the atoms, as in an electride, count as an atom's unless the density has a maximum there.", "The values leave out spin–orbit coupling."], "structure": {"cell": {"a": 4.68, "c": 10.751}, "sites": [["Ba", "2g", 0, 0.5, 0.2583], ["Pd", "1a", 0, 0, 0], ["Pd", "1b", 0.5, 0.5, 0], ["Pd", "2g", 0, 0.5, 0.6261], ["Pt", "1c", 0.5, 0.5, 0.5], ["Sb", "1d", 0, 0, 0.5], ["Sb", "2g", 0, 0.5, 0.8757]], "relaxed_in": "r²SCAN", "starting_structure": "a calculated one from the Alexandria database"}, "values": {"mean_charges_e": {"Ba": 1.31, "Pd": -0.5, "Pt": -0.64, "Sb": 0.01}, "charges_of_unlike_sites_e": {"Sb1": 0.07, "Sb2": -0.03}, "mean_basin_volumes_Å3": {"Ba": 25.3, "Pd": 21.4, "Pt": 24.0, "Sb": 25.2}}, "ground_state": {"method": "r²SCAN", "program": "our DFT code", "energy_above_hull_meV_per_atom": 69, "magnetic_order": "none"}, "run_times": {"this_property": ["Our DFT code, r²SCAN single point with Bader charges (10 atoms, 384 k-points): 50 s on 4 vCPUs (AMD EPYC)."]}}